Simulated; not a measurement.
{"formula": "Nb2Ni9Cu", "space_group": "P4/mmm", "property": "relaxed structure and formation energy", "method": {"name": "r²SCAN", "program": "our DFT code", "known_error": "On magnetic metals in our tests, it missed measured formation enthalpies by 0.08 eV per atom and volumes by 2% on average. Its competing phases and elements may have used any of our builds. Put on one zero, their energies agreed within 0.13 meV per atom in nine of ten, but about one magnetic run in fifty ended in another state."}, "notes": ["A learned potential took the relaxation's first steps, and DFT finished it. No distortion of lower symmetry was looked for, except any that an order of spins or orbitals brings, so the crystal may be unstable against one.", "The hull is built from a list of measured and predicted phases of these elements, in the same method. Most of those were relaxed by a learned potential and then loosely by DFT, which in a few left the potential's cell as it was.", "In our tests the cohesive energies of 22 transition metals missed by 0.4 eV per atom on average, and a compound carries its elements' errors in proportion.", "The states at the Fermi level are averaged over about 0.1 eV.", "A label such as Ni1 counts that element's sites, in the structure's order.", "The formation energy is relative to bcc Nb, ferromagnetic fcc Ni and fcc Cu.", "Our list of phases has no other structure of this formula, so none was compared."], "caution": "Some of these results are doubtful; see the notes after them.", "values": {"formation_energy_eV_per_atom": -0.165, "energy_above_hull_meV_per_atom": 22, "cohesive_energy_eV_per_atom": 5.05, "band_gap_eV": 0.0, "states_at_fermi_level_per_eV_per_atom": 0.43, "unenhanced_sommerfeld_coefficient_mJ_per_K2_per_mol_of_atoms": 1.02, "density_g_per_cm3": 9.28, "volume_Å3_per_atom": 11.59, "magnetic_order": "ferromagnetic", "kind_of_order_is_decided_in_this_method": false, "net_moment_μB_per_formula_unit": 0.42, "dimensions_of_bonding": 3, "is_polar": false, "nearest_neighbours_Å": {"Nb–Ni": 2.49, "Ni–Cu": 2.49, "Ni–Ni": 2.49}, "neighbours": {"Nb": "12 Ni (4 at 2.49, 4 at 2.56 and 4 at 2.62 Å) [cuboctahedron]", "Ni1": "8 Ni at 2.49 Å and 4 Cu at 2.55 Å [cuboctahedron]", "Ni2": "8 Ni (4 at 2.54 and 4 at 2.55 Å) and 4 Nb at 2.62 Å [cuboctahedron]", "Ni3": "8 Ni (4 at 2.54 and 4 at 2.57 Å) and 4 Nb at 2.56 Å [cuboctahedron]", "Ni4": "2 Nb at 2.49 Å, 8 Ni (2 at 2.49, 4 at 2.55 and 2 at 2.57 Å) and 2 Cu at 2.49 Å [cuboctahedron]", "Cu": "12 Ni (8 at 2.49 and 4 at 2.55 Å) [cuboctahedron]"}, "shortest_distances_of_other_pairs_Å": {"Nb–Cu": 3.44, "Nb–Nb": 3.61, "Cu–Cu": 3.61}, "lowest_mixture_of_other_formulas": [{"formula": "NbNi3", "space_group": "Pmmn", "share_of_atoms": 0.667, "formation_energy_eV_per_atom": -0.281, "structure_is_from": "the Materials Project"}, {"formula": "Ni", "share_of_atoms": 0.25}, {"formula": "Cu", "share_of_atoms": 0.083}], "energy_above_that_mixture_meV_per_atom": 22}, "structure": {"cell": {"a": 3.61, "c": 10.67}, "sites": [["Nb", "2g", 0, 0, 0.3223], ["Ni", "1c", 0.5, 0.5, 0], ["Ni", "2e", 0, 0.5, 0.5], ["Ni", "2h", 0.5, 0.5, 0.3325], ["Ni", "4i", 0, 0.5, 0.1613], ["Cu", "1a", 0, 0, 0]], "relaxed_in": "r²SCAN", "before_relaxation": {"source": "a calculated one from the Alexandria database", "space_group": "P4/mmm", "cell": {"a": 3.65, "c": 10.832}, "sites": [["Nb", "2g", 0, 0, 0.3227], ["Ni", "1c", 0.5, 0.5, 0], ["Ni", "2e", 0, 0.5, 0.5], ["Ni", "2h", 0.5, 0.5, 0.3327], ["Ni", "4i", 0, 0.5, 0.1618], ["Cu", "1a", 0, 0, 0]]}}, "repeats": [{"of": "relaxation and ground state", "report": ["VASP relaxed Nb₂Ni₉Cu again in r²SCAN, from our DFT code's structure but with its own starting spins, with VASP's own PAW files and energies of the elements. Our DFT code's values are in brackets.", "It has space group P4/mmm, with a = 3.608 Å (3.610 Å), c = 10.674 Å (10.670 Å), and no atom shifted by more than 0.002 Å within the cell.", "Formation energy: −0.164 eV per atom (−0.165).", "Volume: 11.58 Å³ per atom (11.59).", "Gap: 0.00 eV (0.00).", "Net moment: 0.40 μB per formula unit (0.42).", "Largest site moment: 0.29 μB (0.30).", "Magnetism: undecided, since the lowest states are too close to rank with confidence. One has opposed spins and no net moment, and the results here are for another, which is ferromagnetic, with a net moment of 0.40 μB per formula unit (μ₀M = 0.034 T). The moments within atomic spheres, whose radii are about 0.4 of each atom's shortest bond and so grow with it, are Ni1 0.29, Ni4 0.04, Cu 0.04 μB. DFT often gives a metal weak moments that the real one lacks, so these may not be real.", "No state is clearly lower than this one, of those found from seven collinear starts. On the structure relaxed from parallel spins, rougher runs with fewer k-points give the states these energies in meV per magnetic atom, by the share of Ni1–Ni1 pairs that are opposed: all at 3.61 Å, −4.8; parallel, 0; no moments, +3.6. With each relaxed and with the full k-points, the best other state lies 1.0 meV per magnetic atom lower. That is within these runs' error, and here parallel spins are shown. The atoms that count as magnetic here are 1/9 of the Ni."], "run_times": {"this_calculation": ["The learned potential PET-OMat, finite-difference Hessian to precondition DFT's relaxation, 3 runs: from 10 s to 15 s (both of those: 12 atoms) on 4 vCPUs, summing to 37 s."]}}], "notes_on_the_results": {"notes": ["The relaxed crystal is itself among the listed phases, one from Alexandria.", "The magnetic order is undecided, since the lowest states are too close to rank with confidence. DFT often gives a metal weak moments that the real one lacks, so this one's may not be real."]}, "run_times": {"relaxation_and_ground_state": ["The learned potential PET-OMat, first guess at the structure, which DFT may not use (12 atoms): 9 s on 4 vCPUs (AMD EPYC).", "Our DFT code, r²SCAN single point, 6 runs (12 atoms): from 18 s (256 k-points, light settings) to 38 s (256 k-points, spin-polarised, light settings) on 4 vCPUs (Intel Xeon), summing to 3.3 min.", "Our DFT code, r²SCAN single point, 8 runs (spin-polarised): from 11 s (24 atoms, 128 k-points, light settings) to 62 s (24 atoms, 300 k-points) on 16 vCPUs, summing to 5.4 min.", "Our DFT code, r²SCAN relaxation (12 atoms, 256 k-points, 5 steps): 13 s on 16 vCPUs (Intel Xeon).", "Our DFT code, r²SCAN single point with band energies (12 atoms, 600 k-points, bands at 170 k-points, spin-polarised): 35 s on 16 vCPUs (Intel Xeon).", "Together these used 1.9 vCPU-hours."]}}